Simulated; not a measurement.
{"formula": "K2U3N6", "space_group": "C2/m", "property": "altermagnetism and spin splitting", "method": {"name": "r²SCAN", "program": "dft", "known_error": "Its classing of a given order agreed with a second analysis for all 137 antiferromagnets in our tests, so it is as sure as the calculated order and structure."}, "notes": ["These values belong to the calculated collinear order, which may well not be the real one, and another order would have others.", "The values leave out spin–orbit coupling.", "The remaining notes are on the crystal's structure and ground state.", "A partly filled 5f shell has several states in r²SCAN, and a calculation can end in one that is up to 0.1 eV per atom above the lowest, with another gap and another ranking of the magnetic orders. In our tests against measurement, r²SCAN bound U₂N₃ too strongly, by 0.12 to 0.15 eV per atom, though it had UN's formation energy right.", "The moments on uranium are the spins alone, without the orbital moment, which opposes the spin and is usually as large or larger. The real moments on uranium, and their order, may be quite different, or they may vanish.", "r²SCAN puts the filled 5f levels of uranium too high and the empty ones too low, so the real gap may be much wider than r²SCAN's.", "The ground state's two gaps alone don't show whether spin–orbit coupling has inverted the bands.", "With spin–orbit coupling a gap in r²SCAN is usually too narrow, unless the bands are inverted, so it needn't be nearer the real one than the gap without.", "r²SCAN can choose the wrong magnetic order, or give one to a crystal that really has none."], "values": {"is_altermagnet": false, "largest_spin_moment_within_a_sphere_μB": 0.9}, "structure": {"cell": {"a": 6.07, "b": 10.587, "c": 6.747, "beta": 106.88}, "sites": [["K", "4g", 0, 0.1666, 0], ["U", "2c", 0, 0, 0.5], ["U", "4h", 0, 0.333, 0.5], ["N", "4i", 0.2655, 0, 0.352], ["N", "8j", 0.2108, 0.1674, 0.6504]], "relaxed_in": "r²SCAN", "starting_structure": "a calculated one from the Alexandria database"}, "ground_state": {"method": "r²SCAN", "program": "dft", "energy_above_hull_meV_per_atom": 47, "magnetic_order": "antiferromagnetic"}, "notes_on_the_results": {"notes": ["In the calculated order, spins are opposed in all of the U2–U2 pairs at 3.51 Å and in all at 3.54 Å. An element's sites are numbered as they come in the structure. The real crystal's pattern can be another.", "It isn't an altermagnet, since an inversion takes one spin's atoms to the other's, which makes the two spins' bands the same at every k-point. None of the orders that were searched is one."]}}